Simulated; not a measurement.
{"material": "amorphous SiO₂/largely crystalline HfO₂ with an oxide layer of 75% In and 25% Mg", "family": "dipole layers between amorphous silica and largely crystalline hafnia", "design": {"dopant": "Mg", "codopant": "In", "share": 75}, "added_cations_1e14_per_cm2": {"In": 5.44, "Mg": 1.81}, "method": "Learned potentials made this structure. NEP89 quenched the two films, and PET-MAD relaxed them, and then, with every mass set to 25 u, melted the middle of the stack at 5000 K, held it at 3200 K for 4.5 ps, cooled it to 1400 K in 9 ps and then to 100 K, and relaxed it. r²SCAN at 500 eV (PAW, Γ point, dipole correction) then relaxed it for up to 12 steps, towards 0.12 eV/Å. Atoms tagged 0 stayed where the potentials put them, and those tagged 2 moved as one body. The undoped stacks' and crystalline oxides' values were calculated beforehand in the DFT code, with the same PAW files. A threshold shift is the vacuum step of a blank, which is the same stack with a layer of HfO₂, less this stack's.", "check_against_measurements": "This method missed its check: for six elements, differences between mean shifts were 0.32 V off, where 0.25 was allowed and predicting no change gives 0.44. That supports a large change's direction, and not its size. The other quantities are unchecked. No measured shift was compared for In.", "limits": "There is no silicon channel, gate metal or fixed charge, and the layer was put at the interface by hand. The potentials have no explicit long-range electrostatics. PET-MAD's energies favour large dipoles more than r²SCAN's do, so it probably exaggerates differences between layers. The slab's free faces can set its gap. The melt's height is fixed by an assumed volume for each oxide, which the added thickness mostly repeats.", "note": "This is one small glass. Its step scatters from glass to glass by 0.6 to 1.2 V, depending on the layer, so only the mean of many is a prediction. A state's shares are as the DFT code divides it among the atoms, and another division would give other shares.", "zero_of_the_shifts": "The blank only adds HfO₂ to HfO₂, which should shift nothing, yet its vacuum step lies 0.26 ± 0.05 V from that of the stack with no layer, for an unknown cause. So the zero of these shifts is unsure by about that much, and those from the blank were mostly more negative than the measured ones.", "threshold_shift_of_all_cells_V": {"mean": -0.276, "standard_error": 0.065, "cells": 128, "mean_from_the_stack_with_no_layer": -0.012}, "r2SCAN": {"vacuum_step_hafnia_less_silica_eV": -1.179, "slab_gap_eV": 3.29, "highest_filled_state_shares": {"O": 0.95, "Si": 0.0, "Hf": 0.02, "Mg": 0.01, "In": 0.02}, "lowest_empty_state_shares": {"O": 0.55, "Si": 0.04, "Hf": 0.03, "Mg": 0.01, "In": 0.36}, "threshold_shift_V": -0.203, "largest_force_left_eV_per_angstrom": 0.202, "dopants": {"In": {"effective_coordination_number": 4.2, "oxygen_bond_angstrom": 2.102, "share_of_its_oxygens_on_Si": 0.42, "share_of_its_oxygens_on_Hf": 0.54}, "Mg": {"effective_coordination_number": 4.37, "oxygen_bond_angstrom": 2.056, "share_of_its_oxygens_on_Si": 0.62, "share_of_its_oxygens_on_Hf": 0.62}}, "Si_O_Si_bridges": 42, "oxygens_on_one_Si": 12, "O_O_bonds": 0}, "structure_from_the_learned_potentials": {"cell_angstrom": [10.5, 10.5, 29.0], "elements": "O O O O O O O O Si O Si O O O Si O Si O O Si O Si O O Si Si Si O O O Si O O O Si O Si O O O Si O O O O O O O O Si Si Si Si O Si O O O O Si O O Si O Si O Si O O O Si Si Hf O O Hf Hf O O O O Hf O O O O O Hf O Hf O O O O Hf O O Hf O Hf O Hf O O O O O O Hf O O O O Hf Hf Hf O Hf O O Hf O O O Hf O Hf O O O Hf Hf O O Hf O Hf O O O Hf O Hf O Mg O O Mg O O O O O In O O O In In In In In O", "tags": "0010101011011011001010000001111001010101011010001010001011110011101010112121222212122121111211212112121222112222121121221121221221221121111212111111111111111111111", "positions_angstrom": [[5.346, 7.885, 5.625], [6.791, 5.822, 6.026], [7.214, 9.334, 11.951], [0.037, 2.566, 6.841], [6.178, 6.15, 11.999], [3.437, 4.273, 8.26], [8.689, 5.228, 12.358], [1.665, 0.792, 5.873], [3.765, 8.933, 11.583], [8.825, 9.698, 9.877], [1.586, 2.216, 6.635], [7.301, 4.708, 10.115], [2.201, 8.414, 11.763], [2.336, 8.826, 7.372], [8.349, 0.709, 9.49], [1.478, 3.311, 9.876], [7.77, 0.373, 6.474], [4.191, 5.452, 6.002], [6.794, 3.619, 12.655], [1.474, 7.513, 7.848], [0.442, 0.615, 13.706], [8.383, 5.905, 6.295], [7.542, 0.557, 8.07], [5.347, 9.317, 7.822], [9.937, 8.491, 6.085], [5.214, 8.133, 8.936], [2.143, 9.734, 6.01], [1.611, 1.001, 10.852], [4.479, 8.481, 12.919], [4.156, 8.338, 10.117], [9.878, 1.674, 13.195], [5.153, 6.782, 8.021], [8.458, 3.424, 8.161], [3.146, 2.42, 12.618], [2.932, 2.97, 9.075], [3.813, 0.036, 11.551], [5.375, 6.476, 6.424], [8.786, 7.39, 11.003], [8.534, 5.994, 7.92], [3.021, 5.793, 11.491], [9.028, 3.075, 6.663], [7.257, 1.119, 10.641], [9.806, 5.133, 9.966], [8.937, 9.77, 6.175], [0.569, 6.44, 11.799], [9.098, 7.178, 5.549], [3.725, 9.862, 5.569], [1.899, 6.135, 7.068], [9.764, 1.553, 9.551], [8.52, 4.809, 9.031], [7.875, 8.614, 10.577], [2.922, 4.879, 6.829], [5.168, 9.394, 6.193], [10.449, 7.977, 7.54], [0.965, 6.953, 14.952], [0.84, 8.941, 5.306], [6.665, 8.129, 9.662], [10.312, 2.564, 11.885], [3.775, 3.579, 14.822], [0.489, 2.134, 10.472], [6.382, 10.398, 5.76], [2.355, 1.893, 8.022], [1.927, 6.892, 11.049], [3.913, 2.269, 10.122], [7.1, 0.559, 12.185], [8.192, 1.866, 5.966], [3.12, 1.463, 11.32], [2.261, 3.598, 6.038], [1.686, 7.182, 9.447], [8.988, 4.465, 5.811], [9.618, 6.046, 11.31], [7.133, 4.899, 11.748], [3.916, 2.386, 23.268], [1.858, 8.321, 15.035], [2.627, 4.139, 23.639], [8.801, 7.192, 15.914], [1.251, 4.138, 22.169], [0.129, 9.388, 21.872], [7.908, 5.881, 21.678], [7.903, 9.383, 21.677], [2.695, 0.34, 14.831], [3.913, 9.386, 23.269], [9.735, 2.696, 14.456], [5.382, 5.887, 21.871], [5.067, 7.636, 23.69], [7.709, 4.366, 19.474], [2.655, 9.386, 21.686], [6.95, 4.409, 17.354], [3.833, 10.134, 18.381], [1.561, 2.162, 18.707], [0.29, 6.541, 16.422], [7.873, 7.635, 23.63], [6.637, 0.752, 20.039], [8.466, 0.95, 12.938], [1.25, 7.639, 22.17], [9.217, 8.258, 19.215], [2.622, 0.636, 23.64], [2.658, 9.155, 19.591], [1.601, 3.996, 20.011], [3.919, 5.886, 23.267], [1.475, 0.479, 19.904], [6.502, 4.138, 22.164], [6.347, 9.224, 18.073], [10.313, 7.639, 23.694], [5.069, 4.137, 23.691], [2.625, 7.639, 23.642], [0.844, 0.775, 17.266], [10.325, 5.712, 18.972], [9.161, 9.386, 23.261], [2.658, 5.89, 21.685], [0.131, 2.388, 21.873], [5.377, 9.388, 21.874], [1.4, 3.186, 16.681], [9.163, 2.387, 23.262], [7.59, 9.448, 19.55], [5.385, 7.392, 18.043], [5.065, 0.637, 23.693], [3.212, 9.55, 16.395], [7.872, 0.639, 23.626], [10.312, 0.637, 23.69], [0.148, 4.658, 17.261], [9.244, 9.02, 16.522], [7.874, 4.14, 23.639], [6.424, 3.552, 15.677], [6.494, 0.638, 22.161], [7.905, 2.395, 21.678], [10.342, 9.657, 17.967], [0.134, 5.889, 21.877], [10.316, 4.136, 23.692], [1.707, 8.857, 17.808], [1.248, 0.638, 22.168], [9.163, 5.885, 23.264], [7.51, 6.501, 17.765], [10.004, 2.961, 18.574], [6.497, 7.638, 22.16], [3.766, 7.356, 19.305], [2.015, 5.921, 19.535], [6.745, 7.551, 20.065], [1.284, 7.691, 20.139], [2.657, 2.384, 21.687], [8.484, 6.326, 19.589], [5.379, 2.388, 21.873], [8.303, 2.287, 19.476], [6.924, 2.432, 18.048], [1.041, 1.56, 15.465], [5.861, 0.867, 13.09], [2.196, 5.403, 17.675], [1.64, 9.626, 13.606], [4.809, 0.515, 16.151], [4.406, 8.008, 16.478], [9.028, 0.393, 19.026], [3.534, 2.45, 18.196], [10.004, 7.3, 14.271], [3.522, 4.077, 16.794], [8.793, 4.831, 16.254], [7.129, 7.187, 14.936], [5.163, 5.284, 17.6], [5.331, 1.041, 18.074], [2.946, 4.558, 13.163], [4.437, 1.599, 14.4], [6.282, 7.726, 13.259], [7.948, 3.713, 14.377], [1.764, 5.66, 14.43]]}, "structure_after_r2SCAN": {"cell_angstrom": [10.5, 10.5, 29.0], "elements": "O O O O O O O O Si O Si O O O Si O Si O O Si O Si O O Si Si Si O O O Si O O O Si O Si O O O Si O O O O O O O O Si Si Si Si O Si O O O O Si O O Si O Si O Si O O O Si Si Hf O O Hf Hf O O O O Hf O O O O O Hf O Hf O O O O Hf O O Hf O Hf O Hf O O O O O O Hf O O O O Hf Hf Hf O Hf O O Hf O O O Hf O Hf O O O Hf Hf O O Hf O Hf O O O Hf O Hf O Mg O O Mg O O O O O In O O O In In In In In O", "tags": "0010101011011011001010000001111001010101011010001010001011110011101010112121222212122121111211212112121222112222121121221121221221221121111212111111111111111111111", "positions_angstrom": [[5.346, 7.885, 5.625], [6.791, 5.822, 6.026], [7.491, 9.21, 11.907], [0.037, 2.566, 6.841], [6.089, 5.751, 12.375], [3.437, 4.273, 8.26], [8.764, 5.258, 12.366], [1.665, 0.792, 5.873], [3.862, 8.888, 11.555], [8.901, 9.546, 9.667], [1.586, 2.216, 6.635], [7.315, 4.784, 10.15], [2.334, 8.29, 11.803], [2.336, 8.826, 7.372], [8.501, 0.603, 9.4], [1.497, 3.299, 9.874], [7.77, 0.373, 6.474], [4.191, 5.452, 6.002], [7.197, 3.327, 12.544], [1.474, 7.513, 7.848], [0.806, 0.546, 13.55], [8.383, 5.905, 6.295], [7.542, 0.557, 8.07], [5.347, 9.317, 7.822], [9.937, 8.491, 6.085], [5.214, 8.133, 8.936], [2.143, 9.734, 6.01], [1.704, 0.962, 10.768], [4.76, 8.35, 12.726], [4.105, 8.392, 10.03], [10.114, 1.503, 13.143], [5.153, 6.782, 8.021], [8.458, 3.424, 8.161], [3.3, 2.456, 12.52], [2.932, 2.97, 9.075], [3.832, -0.012, 11.605], [5.375, 6.476, 6.424], [8.886, 7.266, 10.841], [8.534, 5.994, 7.92], [3.21, 5.777, 11.189], [9.028, 3.075, 6.663], [7.578, 1.036, 10.654], [9.843, 4.992, 9.938], [8.937, 9.77, 6.175], [0.696, 6.281, 11.721], [9.098, 7.178, 5.549], [3.725, 9.862, 5.569], [1.899, 6.135, 7.068], [9.924, 1.419, 9.376], [8.52, 4.809, 9.031], [7.975, 8.517, 10.482], [2.922, 4.879, 6.829], [5.168, 9.394, 6.193], [10.449, 7.977, 7.54], [1.771, 7.0, 14.742], [0.84, 8.941, 5.306], [6.643, 8.069, 9.715], [10.29, 2.39, 11.769], [4.485, 3.714, 14.468], [0.554, 2.051, 10.385], [6.382, 10.398, 5.76], [2.355, 1.893, 8.022], [2.028, 6.838, 10.983], [3.958, 2.222, 10.052], [7.398, 0.41, 12.155], [8.192, 1.866, 5.966], [3.193, 1.422, 11.278], [2.261, 3.598, 6.038], [1.664, 7.215, 9.434], [8.988, 4.465, 5.811], [9.728, 5.96, 11.241], [7.214, 4.735, 11.797], [4.778, 2.527, 22.886], [2.794, 8.244, 14.873], [3.489, 4.28, 23.256], [9.583, 7.488, 15.607], [2.113, 4.279, 21.787], [0.99, 9.529, 21.49], [8.77, 6.022, 21.296], [8.765, 9.524, 21.295], [3.139, 0.348, 14.647], [4.775, 9.527, 22.887], [10.126, 2.583, 14.36], [6.244, 6.028, 21.489], [5.929, 7.777, 23.308], [8.495, 4.507, 19.144], [3.516, 9.527, 21.304], [7.733, 4.573, 17.101], [4.786, 10.138, 17.996], [2.406, 2.311, 18.357], [0.923, 6.607, 16.108], [8.734, 7.776, 23.248], [7.458, 0.883, 19.666], [8.701, 0.721, 13.059], [2.112, 7.78, 21.788], [10.046, 8.384, 18.909], [3.484, 0.777, 23.258], [3.542, 9.288, 19.228], [2.477, 4.136, 19.603], [4.78, 6.027, 22.884], [2.347, 0.594, 19.525], [7.364, 4.279, 21.782], [7.276, 9.386, 17.616], [11.175, 7.78, 23.312], [5.931, 4.278, 23.309], [3.486, 7.78, 23.26], [1.539, 0.954, 17.02], [11.148, 5.83, 18.626], [10.023, 9.527, 22.879], [3.52, 6.031, 21.303], [0.993, 2.53, 21.49], [6.239, 9.53, 21.492], [2.161, 3.277, 16.34], [10.025, 2.528, 22.88], [8.407, 9.6, 19.177], [6.236, 7.576, 17.66], [5.926, 0.779, 23.311], [4.022, 9.58, 16.011], [8.733, 0.78, 23.244], [11.173, 0.778, 23.308], [0.874, 4.684, 16.922], [10.074, 9.257, 16.262], [8.736, 4.281, 23.257], [6.944, 3.801, 15.498], [7.356, 0.779, 21.779], [8.767, 2.536, 21.296], [11.198, 9.815, 17.741], [0.996, 6.03, 21.495], [11.178, 4.277, 23.31], [2.557, 9.027, 17.454], [2.11, 0.779, 21.786], [10.025, 6.026, 22.882], [8.384, 6.675, 17.387], [10.818, 3.11, 18.281], [7.359, 7.779, 21.778], [4.593, 7.488, 18.878], [2.831, 6.062, 19.105], [7.554, 7.706, 19.666], [2.143, 7.847, 19.748], [3.518, 2.525, 21.304], [9.34, 6.474, 19.236], [6.241, 2.53, 21.491], [9.109, 2.409, 19.134], [7.761, 2.535, 17.674], [1.604, 1.631, 15.172], [6.04, 0.686, 12.854], [2.983, 5.541, 17.24], [1.74, 9.408, 13.624], [5.473, 0.618, 15.73], [5.387, 8.096, 15.961], [9.876, 0.537, 18.777], [4.375, 2.558, 17.782], [10.961, 7.753, 14.038], [4.396, 4.233, 16.441], [9.517, 4.804, 15.973], [7.987, 7.307, 14.547], [5.964, 5.499, 17.368], [6.158, 1.16, 17.592], [3.667, 4.68, 12.854], [4.778, 1.672, 14.079], [6.456, 7.602, 13.359], [8.47, 3.757, 14.184], [2.368, 5.66, 14.136]]}, "run_times": ["melt and quench of 2 cells with the learned potential PET-MAD, 64 runs (163 atoms): 2,043 to 5,865 s each on 4 vCPUs (AMD EPYC, Intel Xeon).", "r²SCAN relaxation, 128 runs (163 atoms): 87 to 713 s each on 16 vCPUs (AMD EPYC, Intel Xeon).", "HSE06 single point, 4 runs (163 atoms): 634 to 851 s each on 16 vCPUs (AMD EPYC, Intel Xeon)."]}